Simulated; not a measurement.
{"formula": "BaTiO3", "space_group": "P4mm", "property": "a dopant's or impurity's charge states, levels and formation energy", "of": {"defect": "interstitial Cl"}, "series": ["Guests between the atoms in BaTiO3 (P4mm)", "Cl between the atoms in different crystals"], "results": {"r²SCAN": {"method": {"name": "r²SCAN supercell at one k-point, searched from several starting structures in PBEsol, corrected for its size, and set against HSE06's band edges, with the energies of the states that are stable or nearly so from a larger supercell of 130 atoms", "program": "VASP 6.6.1 for the supercells and the alignment of the band edges, and our DFT code for the host's permittivities, gap in HSE06 and competing phases, with our own scripts for the search, the relaxations and the size correction", "known_error": "As it's run here, against 10 measured levels of interstitials (all in Si or Ge), this method was 0.08 eV off on average, or 7% of the gap (18% at worst), where guessing mid-gap is 27% off. Any that it didn't find in the gap (2) count as at its edge. That passed our mark. The tests of the method as it's run here weren't blind: the calculation, and our rules for which values count, were refined after results on those cases had been seen, though nothing was fitted to them. Formation energies were checked only for 8 interstitial 3d metals in Si, and were 0.43 eV (16%) from measured ones on average, and mostly too low.", "formation_energies": "They are VASP's, all lowered by 0.34 eV, which is our DFT code's difference from it on single points at a charge of +1, each with its own elements. That is because VASP's PAW files here are lighter. The codes' difference can change with the guest's valence and bonds, so at another charge most of that shift may not apply."}, "values": {"host_band_gap_in_HSE06_eV": 3.31, "stable_charges": [1, -1], "transition_levels": [{"charges": "+1/-1", "above_valence_band_eV": 2.33, "below_conduction_band_eV": 0.97}], "formation_energy_with_fermi_level_at_valence_band_top_eV": {"+1": 3.48, "0": 6.49, "-1": 8.15}, "formation_energy_with_fermi_level_in_mid_gap_eV": 5.13, "growth_for_these_energies": {"favours_the_defect": "most", "chemical_potentials_from_elements_at_0_K_eV": {"Cl": -1.52}, "in_equilibrium_with": ["O₂ gas at 1000 K and 1 bar", "solid BaCl₂ from the Materials Project", "solid Ba₄Ti₁₃O₃₀ from the Materials Project"]}, "further_charges_may_be_stable": true}, "bader_charges": {"method": "Bader's partition of r²SCAN's density in our DFT code, on VASP's structures and spins, in units of e. They are usually much smaller than formal charges.", "by_the_cell's_charge": {"+1": {"guest": -0.69, "nearest_neighbours": [{"element": "Ba", "count": 4, "mean_charge": 1.58, "in_the_perfect_crystal": 1.57}, {"element": "Ti", "count": 2, "mean_charge": 2.26, "in_the_perfect_crystal": 2.3}, {"element": "O", "count": 2, "mean_charge": -0.98, "in_the_perfect_crystal": -1.29}]}, "−1": {"guest": -0.71, "nearest_neighbours": [{"element": "Ba", "count": 4, "mean_charge": 1.55, "in_the_perfect_crystal": 1.57}, {"element": "Ti", "count": 2, "mean_charge": 2.25, "in_the_perfect_crystal": 2.3}, {"element": "O", "count": 4, "mean_charge": -1.24, "in_the_perfect_crystal": -1.29}]}}}, "second_code": {"method": "Our DFT code repeated the stable states in r²SCAN as single points on VASP's structures and spins, with its own PAW files and its own energies of the elements. It then searched each for a lower electronic state, with the spin free and the atoms held. The structures, the band edges, any change in a larger supercell and any hydrogen-like estimate are taken from the first calculation, so those aren't checked.", "levels_above_valence_band": {"(+1/−1)": {"VASP_eV": 2.33, "dft_eV": 2.31, "difference_as_percent_of_the_gap": -0.6}}, "formation_energy_from_the_elements_in_mid_gap": {"VASP_eV": 3.95, "dft_eV": 3.61, "difference_as_percent": -8.7}, "search_by_charge": {"+1": "It found no state more than 0.05 eV lower.", "−1": "It found no state more than 0.05 eV lower."}}}, "HSE06": {"method": {"name": "HSE06 supercell at one k-point, with the atoms relaxed from where r²SCAN left them after a search in PBEsol, and corrected for its size, with r²SCAN's changes of energy in a larger supercell of 130 atoms", "program": "Our DFT code, after the semilocal runs in VASP 6.6.1, with our own scripts for the search, the relaxations and the size correction", "known_error": "As it's run here, against 9 measured levels of interstitials (all in Si or Ge), this method was 0.13 eV off on average, or 12% of the gap (28% at worst), where guessing mid-gap is 26% off. Any that it didn't find in the gap (2) count as at its edge. That missed our pass mark, since it lacked over a fifth of the levels. It gave no value for 1 more. The tests of the method as it's run here weren't blind: the calculation, and our rules for which values count, were refined after results on those cases had been seen, though nothing was fitted to them."}, "values": {"host_band_gap_eV": 3.35, "stable_charges": [1, -1], "transition_levels": [{"charges": "+1/-1", "above_valence_band_eV": 2.41, "below_conduction_band_eV": 0.94}], "further_charges_may_be_stable": true}}, "DD-RSH-CAM": {"method": {"name": "DD-RSH-CAM supercell at one k-point, with the atoms relaxed from where r²SCAN left them after a search in PBEsol, and corrected for its size, with r²SCAN's changes of energy in a larger supercell of 130 atoms", "program": "Our DFT code, after the semilocal runs in VASP 6.6.1, with our own scripts for the search, the relaxations and the size correction", "known_error": "As it's run here, against 9 measured levels of interstitials (all in Si or Ge), this method was 0.23 eV off on average, or 20% of the gap (54% at worst), and mostly too high, where guessing mid-gap is 26% off. Any that it didn't find in the gap (2) count as at its edge. That missed our pass mark, since it lacked over a fifth of the levels. It gave no value for 1 more. The tests of the method as it's run here weren't blind: the calculation, and our rules for which values count, were refined after results on those cases had been seen, though nothing was fitted to them."}, "values": {"host_band_gap_eV": 4.31, "stable_charges": [1, -1], "transition_levels": [{"charges": "+1/-1", "above_valence_band_eV": 3.06, "below_conduction_band_eV": 1.26}], "further_charges_may_be_stable": true}}}, "agreement": "The functionals r²SCAN, HSE06 and DD-RSH-CAM agree that this defect can turn positive (a donor level) or negative (an acceptor level), and that it is stable at a charge of +1 and −1. A level counts here however deep it is, and needn't dope the crystal. Further charges may be stable in each. The one level that can be compared is (+1/−1): r²SCAN, HSE06 and DD-RSH-CAM put it 70%, 72% and 71% of the way up their gaps, and differ by 2% of the gap. These results aren't independent: the hybrids start from r²SCAN's structures and spins, or from each other's, and try no other charge, and r²SCAN takes HSE06's band edges.", "formation_energy_from_the_elements_in_mid_gap": {"about": "The guest comes from its element at 0 K, and any atom that it replaces returns to its own, so no compound limits their chemical potentials. The Fermi level is in the middle of HSE06's gap, and each method has its own lowest charge there. The elements have r²SCAN's structures and magnetic orders in each method, but for weak moments and moves worth under 0.05 eV, and any change that r²SCAN found in a larger supercell is added in each. Unless it's noted otherwise, the r²SCAN and rev-vdW-DF2 values are VASP's, shifted by our DFT code's difference from it on single points in r²SCAN. The HSE06 value comes from the same code and supercells as its levels, with no dispersion forces. The rev-vdW-DF2 value comes from single points in VASP on r²SCAN's structures and spins, at each charge within 0.5 eV of the lowest in r²SCAN. HSE06's and rev-vdW-DF2's formation energies haven't been checked against measurements. The shift of VASP's values is 0.34 eV downwards.", "r²SCAN": {"program": "VASP, shifted towards our DFT code", "charge": 1, "energy_eV": 3.61}, "HSE06": {"program": "our DFT code", "charge": 1, "energy_eV": 3.5, "by_charge_with_fermi_level_at_valence_band_top_eV": {"+1": 1.83, "−1": 6.65}}, "rev-vdW-DF2": {"program": "VASP, shifted towards our DFT code", "charge": 1, "energy_eV": 3.38}, "agreement": {"on_the_sign": "they agree", "spread_eV": 0.23, "spread_as_percent_of_the_mean_size": 7}}, "explaining_quantities": {"about": "These are for the first supercell, and the charges that came out stable, except those whose energy is only an estimate. Each functional relaxes from the last one's structure, and stops once it's predicted to gain under 8 meV more (16 in r²SCAN, after its first step), so distances may be a few hundredths of an Å off its own minimum, or still the last one's. One k-point can split bonds that should be equal, by as much as 6% for a soft centre in a narrow gap, and so a splitting of that size doesn't show a real distortion. A guest's move off its site may be false too. Orbitals are Kohn–Sham ones at the supercell's one k-point, which misses the band edges, and count from that functional's own valence-band top with no correction for the cell's charge, so they aren't transition levels. The nearest atoms needn't all be bonded.", "host_band_edges_on_r²SCAN's_structure_with_the_mean_potentials_aligned": {"r²SCAN": {"valence_band_top_eV": 0.0, "conduction_band_bottom_eV": 2.18}, "HSE06": {"valence_band_top_eV": -0.72, "conduction_band_bottom_eV": 2.58}}, "r²SCAN": {"moments_and_shares": "within VASP's atomic spheres", "by_charge": {"+1": {"nearest_atoms_Å": {"Ti": [2.35, 2.41], "O": [2.39, 2.82, 2.87, 2.88, 2.88], "Ba": [2.86, 2.86]}, "largest_move_of_a_host_atom_Å": 2.2, "the_cell's_moment_μB": 0, "highest_filled_orbital": {"eV": -0.18, "percent_on_the_guest": 0}, "lowest_empty_orbital": {"eV": 2.54, "percent_on_the_guest": 0}}, "-1": {"nearest_atoms_Å": {"Ti": [2.39, 2.42], "O": [2.5, 2.84, 2.84, 2.91, 2.92, 2.92, 2.93], "Ba": [2.81, 2.83]}, "largest_move_of_a_host_atom_Å": 2.28, "the_cell's_moment_μB": 0, "highest_filled_orbital": {"eV": 0.05, "percent_on_the_guest": 2}, "lowest_empty_orbital": {"eV": 2.49, "percent_on_the_guest": 0}}}}, "HSE06": {"moments_and_shares": "Hirshfeld's and Voronoi's, in our DFT code", "by_charge": {"+1": {"nearest_atoms_Å": {"Ti": [2.37, 2.42], "O": [2.41, 2.83, 2.88, 2.89, 2.9, 2.96], "Ba": [2.84, 2.88, 2.95]}, "largest_move_of_a_host_atom_Å": 2.19, "the_cell's_moment_μB": 0, "highest_filled_orbital": {"eV": -0.13, "percent_on_the_guest": 0}, "lowest_empty_orbital": {"eV": 3.91, "percent_on_the_guest": 0}}, "-1": {"nearest_atoms_Å": {"Ti": [2.42, 2.42], "O": [2.51, 2.84, 2.85, 2.92, 2.92, 2.94, 2.95], "Ba": [2.81, 2.83]}, "largest_move_of_a_host_atom_Å": 2.26, "the_cell's_moment_μB": 0, "highest_filled_orbital": {"eV": -0.19, "percent_on_the_guest": 2}, "lowest_empty_orbital": {"eV": 3.7, "percent_on_the_guest": 0}}}}, "DD-RSH-CAM": {"moments_and_shares": "Hirshfeld's and Voronoi's, in our DFT code", "by_charge": {"+1": {"nearest_atoms_Å": {"Ti": [2.37, 2.43], "O": [2.41, 2.84, 2.89, 2.9, 2.91], "Ba": [2.84, 2.88, 2.95]}, "largest_move_of_a_host_atom_Å": 2.18, "the_cell's_moment_μB": 0, "highest_filled_orbital": {"eV": -0.17, "percent_on_the_guest": 0}, "lowest_empty_orbital": {"eV": 4.87, "percent_on_the_guest": 0}}, "-1": {"nearest_atoms_Å": {"Ti": [2.42, 2.44], "O": [2.52, 2.84, 2.88, 2.92, 2.93, 2.93, 2.96], "Ba": [2.81, 2.84]}, "largest_move_of_a_host_atom_Å": 2.26, "the_cell's_moment_μB": 0, "highest_filled_orbital": {"eV": -0.21, "percent_on_the_guest": 2}, "lowest_empty_orbital": {"eV": 4.69, "percent_on_the_guest": 0}}}}}, "structure": {"host": {"relaxed_in": "r²SCAN", "relaxed_by": "our DFT code", "cell": {"a": 3.972, "c": 4.113}, "sites": [["Ba", "1a", 0, 0, 0], ["Ti", "1b", 0.5, 0.5, 0.4818], ["O", "1b", 0.5, 0.5, 0.0394], ["O", "2c", 0.5, 0, 0.5223]], "starting_structure": "a measured one from the Crystallography Open Database"}, "defect_in_r²SCAN": {"supercell_vectors_Å": [[-3.972, -7.944, -4.113], [3.972, -7.944, 4.113], [-7.944, 3.972, 4.113]], "the_16_nearest_atoms_from_the_guest_by_charge_Å": {"+1": [["Ti", -0.09, 0.08, -2.34], ["O", 0.0, 1.81, 1.57], ["Ti", -0.09, 0.03, 2.41], ["O", -0.01, -1.84, -2.14], ["Ba", 2.07, -1.97, -0.02], ["Ba", -2.11, -1.93, 0.01], ["O", 0.0, -1.84, 2.21], ["O", 1.98, 0.14, -2.09], ["O", -1.98, 0.14, -2.09], ["O", -0.02, 2.12, -2.02], ["Ba", 2.04, 2.17, -0.05], ["O", 1.97, 0.15, 2.23], ["O", -1.97, 0.13, 2.23], ["Ba", -2.09, 2.17, -0.03], ["O", -0.01, -3.77, 0.12], ["O", -0.04, 2.5, 2.84]], "-1": [["Ti", -0.03, 0.2, -2.38], ["Ti", -0.01, 0.64, 2.33], ["O", -0.02, 2.22, 1.14], ["Ba", 2.08, -1.9, -0.04], ["Ba", -2.11, -1.88, -0.08], ["O", -0.04, -1.81, -2.19], ["O", 0.01, -1.85, 2.16], ["O", -1.96, 0.19, -2.14], ["O", 1.97, 0.19, -2.15], ["O", -1.94, 0.33, 2.16], ["O", 1.93, 0.35, 2.18], ["O", -0.01, 2.15, -2.12], ["Ba", 2.09, 2.22, -0.13], ["Ba", -2.15, 2.21, -0.12], ["O", 0.0, -3.69, 0.04], ["O", 3.9, 0.24, 0.11]]}}}, "notes": {"on all the methods": ["By its imaginary polar vibration the perfect crystal would distort at 0 K, and these numbers are for the undistorted form.", "Charges from +1 to −1 were calculated, in a supercell of 60 atoms whose images lie 9.8 Å apart. There, at one mean-value k-point, away from Γ, VASP relaxed 39 defect structures with PBEsol, and then, with r²SCAN, the best at each charge that the defect held. A relaxation stops, often at its first step in the second functional, once it is predicted to gain under 4 meV more in the first or 8 meV in the second (16 after its first step), and that gain is counted. One that runs out of steps may have up to 50 meV left. The size correction (after Kumagai and Oba) uses a static permittivity taken as 21 to over 200 by axis. In our DFT code's perturbation theory with r²SCAN a polar vibration is imaginary, at 130i cm⁻¹, so the crystal has no static permittivity of its own, and that vibration is taken as real and very soft. Of the structures in PBEsol, 24 began from random places, at charges of +1 and −1, and two of these came to no usable end. Where PBEsol left other forms near the best there, the lowest few were relaxed in r²SCAN too. That stage found no clearly lower state that is counted.", "The search didn't go past a charge of +1, at which two O are bonded to each other. Such a state can often take a further hole, so a higher charge may be stable.", "Only its likeliest places and some random ones were calculated, so a lower one may have been missed.", "A guest that takes a host atom's site, and leaves that atom between the others, can count as this defect too, but the search often misses such forms. The values aren't compared with those of the two as separate defects, which may cost less.", "At a charge of +1 and −1 it has in effect taken one O's site in the first supercell, so the atom without a site is the host's.", "Only the nearest neighbours are listed, so longer bonds may be left out.", "Every value leaves out spin–orbit coupling, which in r²SCAN hardly changes the host's gap.", "The host was relaxed with its symmetry kept. On a coarser k-mesh that both codes took, VASP's gap with the supercell's PAW files differs from our DFT code's in HSE06 by −0.095 eV (−2.9%), and in DD-RSH-CAM by −0.104 eV (−2.4%). The conduction-band bottom is set by our DFT code's gap, so depths below it from VASP's cells would change by as much against VASP's own.", "DD-RSH-CAM's share of exact exchange comes from the electronic permittivity in r²SCAN, and wasn't made self-consistent. Fitted to the screening in the random-phase approximation on r²SCAN's bands, its inverse range is 1.45 Å⁻¹.", "The search can still miss a lower structure. In 91 settled defects of a random sample, twelve further random starting structures at each charge that they held lowered the least energy at some Fermi level by over 0.1 eV in 11, in r²SCAN's first supercell. The median of those falls was 0.4 eV (17% of the gap), and the largest 1.9 eV. Counting unstable charges too, 27 of 424 states fell by over 0.1 eV. This record's values include no such further random structures.", "To scale any error here, 0.1 eV is 3% of this crystal's gap in HSE06. The tests and other runs of ours that the methods' notes cite mostly used earlier builds of the programs."], "on r²SCAN": ["Aligned by the mean electrostatic potential, HSE06's valence-band top lies 0.73 eV below r²SCAN's, and its conduction-band bottom 0.40 eV above r²SCAN's, whose gap is 2.18 eV with the supercell's settings. Unless it is said below, a deep level stays put while those edges move, so its depth changes by that edge's shift.", "With r²SCAN, VASP also relaxed the states that are stable or nearly so in a larger supercell, of 130 atoms whose images lie 12.6 Å apart, and corrected them likewise. That changed their energies by −0.20 eV at +1, −0.04 eV at 0 and +0.02 eV at −1. The results include those changes, while the structures are the first cell's. Any other charge takes the change of the nearest one that was repeated. Counting from the valence-band top, the first cell alone gave (+1/−1) at 2.22 eV. A still larger cell might move (+1/−1) and the formation energy by up to as much again, either way.", "The level (+1/−1) takes more than one electron at once (negative U), and there the charge 0 lies 0.67 eV higher.", "At a charge of −1, it has 2 Ti at 2.39 to 2.42 Å, 4 O at 2.50 to 2.91 Å and 4 Ba at 2.81 to 3.08 Å, and one O atom has moved 2.3 Å away from it. At a charge of +1, it has 2 Ti at 2.35 to 2.41 Å, 2 O at 2.39 to 2.82 Å and 4 Ba at 2.86 to 3.01 Å, and one O atom has moved 2.2 Å away from it, and two O have formed a bond of 1.44 Å.", "From its element at 0 K, whatever else that would form, it costs 1.52 eV less.", "Cl₂ and O₂ are taken as no richer than at 1000 K and 1 bar, and all else is at 0 K.", "In such a compound of Ti, HSE06's gap may be too wide as well as too narrow, and the levels' depths err with it. The edges' error also passes into the formation energies of charged states, and of those with a shallow or localised carrier.", "The chemical potentials rest on energies at 0 K in r²SCAN, by our DFT code, of the elements, the host and any competing phases, each relaxed within its symmetry and searched for lower magnetic states in small cells. Those phases were picked from lists of known and predicted crystals by earlier calculations and learned potentials' estimates, so one may have been missed. Unmeasured cells that seem to be only the host with a little of the guest weren't counted.", "Between the charges +1 and −1 this Cl's Bader charge changes by only 0.02 e, so the carriers that make that difference probably lie mostly on the host's atoms."], "on HSE06": ["Our DFT code then relaxed the perfect cell and four of the defect's structures in HSE06, on the same lattice. The perfect cell's atoms moved by up to 0.03 Å, which gained 0.16 eV, and the defect's structures were given the same moves beforehand. The valence-band top and the gap of 3.35 eV are HSE06's by our DFT code for the crystal's own cell, whose atoms were relaxed likewise, but on a k-mesh and with its symmetry kept. That widened the gap by 0.04 eV.", "At each structure's end our DFT code searched for a lower electronic state, with the net spin free. The atoms were held in that search, so it can miss a state that is lower only once they have moved. For the states that count it found none more than 0.03 eV lower.", "With r²SCAN, VASP also relaxed the states that are stable or nearly so in a larger supercell, of 130 atoms whose images lie 12.6 Å apart, and corrected them likewise. That changed their energies by −0.20 eV at +1, −0.04 eV at 0 and +0.02 eV at −1. HSE06 wasn't run in that cell, and its energies at those charges are given the same changes. A still larger cell might move a level by up to as much again, either way. Any other charge takes the change of the nearest one that was repeated.", "As the Fermi level rises through the gap, the defect's charge goes from +1 to −1. (+1/−1) lies 2.41 eV above the valence-band top and 0.94 eV below the conduction-band bottom. It takes more than one electron at once (negative U), and there the charge 0 lies 0.79 eV higher.", "Counting from the valence-band top, the study from r²SCAN's energies, in HSE06's gap of 3.31 eV on r²SCAN's structure, has (+1/−1) at 2.33 eV.", "At a charge of −1, it has 2 Ti at 2.42 Å, 7 O at 2.51 to 2.95 Å and 4 Ba at 2.81 to 3.10 Å, and one O atom has moved 2.3 Å away from it. At a charge of +1, it has 2 Ti at 2.37 to 2.42 Å, 3 O at 2.41 to 2.88 Å and 4 Ba at 2.84 to 3.02 Å, and one O atom has moved 2.2 Å away from it, and two O have formed a bond of 1.41 Å.", "The defect's own relaxation in HSE06 gained 0.14 eV at +1, 0.23 eV at 0 and 0.16 eV at −1.", "In such a compound of Ti, HSE06's gap may be too wide as well as too narrow, and the levels' depths err with it."], "on DD-RSH-CAM": ["Our DFT code then relaxed the perfect cell and four of the defect's structures in DD-RSH-CAM, on the same lattice. The perfect cell's atoms moved by up to 0.04 Å, which gained 0.24 eV, and the defect's structures were given the same moves beforehand. The valence-band top and the gap of 4.31 eV are DD-RSH-CAM's by our DFT code for the crystal's own cell, whose atoms were relaxed likewise, but on a k-mesh and with its symmetry kept. That widened the gap by 0.05 eV. DD-RSH-CAM's share of exact exchange falls from 100% at short range to 18% at long range, which is the inverse of the crystal's electronic permittivity, and is half way between at 0.3 Å. Where a band edge is made of d levels whose shell isn't full, DD-RSH-CAM's gap can be far too wide: by 1 to 3 eV in the monoxides from MnO to NiO (Liu et al., 2020, J. Phys.: Condens. Matter 32, 015502). In our tests it is 0.7 eV too wide in TiO₂, whose shell is empty, and in LiCoO₂, whose cobalt has no moment, it is 6.5 eV where HSE06 gives 4.2.", "At each structure's end our DFT code searched for a lower electronic state, with the net spin free. The atoms were held in that search, so it can miss a state that is lower only once they have moved. For the states that count it found none more than 0.03 eV lower.", "With r²SCAN, VASP also relaxed the states that are stable or nearly so in a larger supercell, of 130 atoms whose images lie 12.6 Å apart, and corrected them likewise. That changed their energies by −0.20 eV at +1, −0.04 eV at 0 and +0.02 eV at −1. DD-RSH-CAM wasn't run in that cell, and its energies at those charges are given the same changes. A still larger cell might move a level by up to as much again, either way. Any other charge takes the change of the nearest one that was repeated.", "As the Fermi level rises through the gap, the defect's charge goes from +1 to −1. (+1/−1) lies 3.06 eV above the valence-band top and 1.26 eV below the conduction-band bottom. It takes more than one electron at once (negative U), and there the charge 0 lies 0.72 eV higher.", "Counting from the valence-band top, the study from r²SCAN's energies, in HSE06's gap of 3.3 eV, has (+1/−1) at 2.33 eV. That puts (+1/−1) 0.97 eV below HSE06's conduction-band bottom.", "At a charge of −1, it has 2 Ti at 2.43 Å, 7 O at 2.52 to 2.96 Å and 4 Ba at 2.81 to 3.09 Å, and one O atom has moved 2.3 Å away from it. At a charge of +1, it has 2 Ti at 2.37 to 2.43 Å, 3 O at 2.41 to 2.89 Å and 4 Ba at 2.84 to 3.02 Å, and one O atom has moved 2.2 Å away from it, and two O have formed a bond of 1.40 Å.", "The defect's own relaxation in DD-RSH-CAM gained 0.22 eV at +1, 0.27 eV at 0 and 0.29 eV at −1."]}, "run_times": ["HSE06 single point, with a search for lower states, in our DFT code (60 atoms): 219 s on 8 vCPUs (AMD EPYC).", "HSE06 relaxation, with a search for lower states, in our DFT code, 5 runs (60 to 61 atoms): 163 to 2,140 s each on 8 vCPUs (AMD EPYC, Intel Xeon).", "HSE06 band edges of the host in our DFT code (5 atoms): 8 s on 16 vCPUs (AMD EPYC).", "HSE06 relaxation of the host's own cell in our DFT code (5 atoms): 14 s on 8 vCPUs (AMD EPYC).", "HSE06 band edges of the host in our DFT code (5 atoms): 40 s on 8 vCPUs (Intel Xeon).", "DD-RSH-CAM single point, with a search for lower states, in our DFT code (60 atoms): 339 s on 8 vCPUs (AMD EPYC).", "DD-RSH-CAM relaxation, with a search for lower states, in our DFT code, 5 runs (60 to 61 atoms): 299 to 3,279 s each on 8 vCPUs (AMD EPYC, Intel Xeon).", "DD-RSH-CAM band edges of the host in our DFT code (5 atoms): 9 s on 16 vCPUs (AMD EPYC).", "DD-RSH-CAM relaxation of the host's own cell in our DFT code (5 atoms): 21 s on 8 vCPUs (AMD EPYC).", "DD-RSH-CAM band edges of the host in our DFT code (5 atoms): 21 s on 8 vCPUs (AMD EPYC).", "HSE06 single point of a reference in our DFT code (2 atoms): 6 s on 8 vCPUs (AMD EPYC).", "r²SCAN single point, with a search for lower states, in our DFT code, 3 runs (60 to 61 atoms): 29 to 46 s each on 8 vCPUs (AMD EPYC).", "r²SCAN single point of a reference in our DFT code (2 atoms): 4 s on 8 vCPUs (AMD EPYC)."]}